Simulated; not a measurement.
{"material": "amorphous SiO₂/largely crystalline HfO₂ with an oxide layer of 50% Al and 50% Tm", "family": "dipole layers between amorphous silica and largely crystalline hafnia", "design": {"dopant": "Tm", "codopant": "Al", "share": 50}, "added_cations_1e14_per_cm2": {"Al": 3.63, "Tm": 3.63}, "method": "Learned potentials made this structure. NEP89 quenched the two films, and PET-MAD relaxed them, and then, with every mass set to 25 u, melted the middle of the stack at 5000 K, held it at 3200 K for 4.5 ps, cooled it to 1400 K in 9 ps and then to 100 K, and relaxed it. r²SCAN in our DFT code at 500 eV (PAW, Γ point, dipole correction) then relaxed it for up to 12 steps, towards 0.12 eV/Å. Atoms tagged 0 stayed where the potentials put them, and those tagged 2 moved as one body. The undoped stacks' and crystalline oxides' values were calculated beforehand in our DFT code, with the same PAW files. A threshold shift is the vacuum step of a blank, which is the same stack with a layer of HfO₂, less this stack's. The learned potential is poor for open 4f shells, so it melted Lu in place of Tm, and only the DFT relaxation tells the two apart. There Tm is trivalent, with its 4f electrons held in the core, so their levels are left out of the gap.", "check_against_measurements": "This method missed its check: for six elements, differences between mean shifts were 0.32 V off, where 0.25 was allowed and predicting no change gives 0.44. That supports a large change's direction, and not its size. The other quantities are unchecked. Measured with Al alone, in other stacks: +40 mV for each 10¹⁴/cm² (Suarez-Segovia et al., IEEE Electron Device Letters), and +0.12 V for 0.56 nm of its oxide (Zheng et al., IEEE Transactions on Electron Devices, 2022). No measured shift was compared for Tm.", "limits": "There is no silicon channel, gate metal or fixed charge, and the layer was put at the interface by hand. The potentials have no explicit long-range electrostatics. PET-MAD's energies favour large dipoles more than r²SCAN's do, so it probably exaggerates differences between layers. The slab's free faces can set its gap. The melt's height is fixed by an assumed volume for each oxide, which the added thickness mostly repeats.", "note": "This is one small glass. Its step scatters from glass to glass by 0.6 to 1.2 V, depending on the layer, so only the mean of many is a prediction. A state's shares are as our DFT code divides it among the atoms, and another division would give other shares.", "caution": "Some of these results are doubtful; see the notes after them.", "zero_of_the_shifts": "The blank only adds HfO₂ to HfO₂, which should shift nothing, yet its vacuum step lies 0.26 ± 0.05 V from that of the stack with no layer, for an unknown cause. So the zero of these shifts is unsure by about that much, and those from the blank were mostly more negative than the measured ones. This layer's mean shift is negative from the blank and positive from the stack with no layer, so the calculation doesn't show which way it moves a threshold.", "threshold_shift_of_all_cells_V": {"mean": -0.088, "standard_error": 0.086, "cells": 127, "mean_from_the_stack_with_no_layer": 0.173}, "r2SCAN": {"vacuum_step_hafnia_less_silica_eV": 0.415, "slab_gap_eV": 3.294, "highest_filled_state_shares": {"O": 0.94, "Si": 0.0, "Hf": 0.05, "Al": 0.01, "Tm": 0.0}, "lowest_empty_state_shares": {"O": 0.62, "Si": 0.37, "Hf": 0.0, "Al": 0.0, "Tm": 0.01}, "threshold_shift_V": -2.256, "largest_force_left_eV_per_angstrom": 0.059, "dopants": {"Al": {"effective_coordination_number": 3.96, "oxygen_bond_angstrom": 1.774, "share_of_its_oxygens_on_Si": 0.33, "share_of_its_oxygens_on_Hf": 0.53}, "Tm": {"effective_coordination_number": 5.41, "oxygen_bond_angstrom": 2.223, "share_of_its_oxygens_on_Si": 0.44, "share_of_its_oxygens_on_Hf": 0.38}}, "Si_O_Si_bridges": 41, "oxygens_on_one_Si": 13, "O_O_bonds": 0}, "structure_from_the_learned_potentials": {"cell_angstrom": [10.5, 10.5, 29.0], "elements": "O Si O Si O O Si Si O Si O Si O O O O Si O O O O Si Si O O O Si O O O O O Si O O O O Si O O O O Si O O Si Si Si O O O Si O O Si O O O O O O Si Si O O O O O Si Si Si Si O Hf O O Hf O O O Hf Hf O O O Hf O Hf O Hf O O Hf O O O O Hf O O O O O Hf Hf O O Hf Hf O O Hf Hf O Hf O O Hf O O O O O O O O Hf O Hf O Hf O O O O O O Hf O O O Hf Hf Hf Al O Tm O O O Al Al O O Tm Al O O O Tm O Tm O O", "tags": "00111000011111000101011110011001010101110110101111110011011000000000001111222222211212111121222212111111212122222222212111122221112212121111211111111111111111111111", "positions_angstrom": [[10.264, 2.8, 5.514], [2.263, 7.018, 7.059], [4.455, 5.432, 13.217], [7.672, 2.215, 14.305], [4.077, 8.319, 10.635], [3.798, 2.827, 8.304], [10.419, 5.594, 7.554], [8.931, 3.667, 6.023], [3.517, 6.931, 6.056], [4.274, 5.914, 14.812], [5.976, 2.301, 9.532], [4.94, 3.584, 9.506], [8.691, 5.989, 10.249], [4.462, 0.382, 10.53], [2.628, 7.058, 8.639], [5.298, 7.05, 7.88], [6.586, 6.3, 8.472], [8.672, 3.401, 13.846], [7.691, 7.498, 8.537], [8.227, 9.272, 12.885], [1.378, 5.684, 6.876], [1.309, 9.917, 12.685], [4.261, 9.656, 11.596], [9.118, 3.124, 10.134], [0.697, 10.384, 11.194], [4.754, 1.205, 6.362], [3.985, 2.627, 6.699], [7.311, 1.18, 13.114], [0.683, 1.759, 15.959], [5.816, 10.239, 8.333], [1.142, 0.468, 6.145], [5.594, 9.62, 12.514], [9.658, 3.0, 8.585], [0.77, 8.466, 13.254], [2.437, 2.69, 6.151], [0.85, 5.117, 20.171], [10.167, 6.987, 8.331], [7.116, 10.264, 12.328], [4.133, 3.762, 10.921], [9.471, 3.006, 17.515], [7.506, 3.908, 5.237], [1.41, 8.069, 10.507], [5.864, 0.659, 9.74], [3.308, 9.922, 7.455], [0.041, 4.916, 11.736], [5.055, 7.336, 6.292], [0.55, 9.347, 9.998], [9.034, 7.374, 9.409], [5.727, 5.116, 9.51], [4.101, 4.585, 15.767], [9.504, 8.772, 9.996], [3.515, 4.81, 12.021], [1.452, 8.335, 6.551], [1.031, 9.946, 8.551], [2.838, 7.373, 10.215], [2.942, 9.811, 12.493], [5.306, 8.948, 6.069], [2.873, 6.074, 11.172], [7.088, 0.15, 10.687], [5.923, 6.235, 5.427], [10.247, 4.506, 8.737], [1.723, 9.815, 7.129], [6.281, 4.722, 5.998], [6.855, 5.044, 7.488], [4.933, 3.802, 6.07], [8.547, 2.899, 7.406], [9.44, 5.187, 6.333], [0.447, 2.175, 8.0], [0.943, 2.064, 6.43], [4.836, 10.209, 7.027], [9.718, 1.644, 16.587], [9.588, 4.664, 10.564], [9.438, 6.512, 14.11], [0.589, 9.149, 18.296], [0.595, 6.346, 23.7], [0.59, 8.788, 23.761], [9.345, 2.4, 23.338], [2.341, 6.395, 21.741], [4.09, 6.345, 23.698], [2.342, 1.148, 21.757], [2.341, 7.641, 23.33], [3.95, 3.901, 18.138], [0.427, 4.532, 14.819], [9.341, 9.12, 21.948], [5.845, 10.379, 18.165], [5.844, 2.4, 23.339], [5.465, 7.844, 17.876], [5.874, 1.276, 19.632], [9.208, 8.52, 18.423], [2.373, 6.566, 19.618], [5.838, 6.399, 21.74], [4.186, 2.496, 19.647], [0.594, 4.983, 22.223], [2.342, 3.866, 21.942], [7.593, 8.788, 23.763], [0.592, 3.545, 23.758], [7.649, 0.115, 20.09], [9.342, 7.644, 23.331], [7.492, 2.521, 19.146], [4.045, 7.756, 19.876], [7.28, 7.912, 19.945], [7.774, 8.313, 16.081], [4.072, 0.01, 20.088], [9.091, 6.868, 19.661], [4.092, 10.234, 22.239], [9.618, 5.392, 18.328], [9.345, 6.396, 21.744], [0.662, 4.058, 18.501], [7.593, 10.236, 22.241], [5.844, 3.87, 21.944], [7.593, 1.103, 23.716], [2.343, 2.398, 23.339], [0.592, 10.235, 22.24], [9.346, 3.866, 21.94], [7.596, 4.982, 22.22], [0.596, 1.101, 23.716], [4.09, 8.786, 23.759], [9.26, 1.335, 19.639], [4.093, 1.1, 23.715], [4.493, 2.268, 16.973], [4.059, 5.208, 20.008], [7.434, 6.55, 17.953], [0.472, 10.481, 20.064], [5.843, 9.124, 21.952], [7.596, 3.545, 23.754], [5.843, 1.152, 21.757], [5.841, 7.642, 23.33], [3.528, 9.506, 16.281], [7.252, 8.845, 18.035], [9.683, 0.481, 17.77], [4.092, 4.982, 22.222], [2.341, 9.121, 21.948], [7.619, 5.245, 20.073], [9.343, 1.147, 21.758], [0.595, 7.661, 19.723], [7.59, 6.348, 23.694], [2.26, 0.01, 18.264], [2.295, 1.413, 19.693], [0.43, 2.525, 19.842], [2.17, 2.662, 18.041], [4.092, 3.543, 23.755], [7.823, 4.403, 18.061], [4.042, 9.2, 18.398], [5.802, 6.479, 19.516], [2.376, 8.176, 16.076], [2.262, 4.227, 12.821], [1.285, 2.698, 13.984], [2.316, 5.2, 18.048], [0.679, 8.769, 16.204], [0.904, 0.629, 13.619], [7.086, 6.655, 16.156], [9.184, 4.849, 14.734], [6.29, 2.788, 14.861], [2.86, 6.833, 14.95], [2.736, 1.03, 16.334], [4.665, 2.952, 15.336], [5.793, 4.718, 18.158], [5.614, 6.648, 15.256], [3.249, 2.183, 14.627], [0.981, 6.098, 13.404], [2.38, 7.896, 17.91], [9.38, 8.582, 14.502], [8.51, 1.4, 15.529], [7.971, 5.069, 16.023]]}, "structure_after_r2SCAN": {"cell_angstrom": [10.5, 10.5, 29.0], "elements": "O Si O Si O O Si Si O Si O Si O O O O Si O O O O Si Si O O O Si O O O O O Si O O O O Si O O O O Si O O Si Si Si O O O Si O O Si O O O O O O Si Si O O O O O Si Si Si Si O Hf O O Hf O O O Hf Hf O O O Hf O Hf O Hf O O Hf O O O O Hf O O O O O Hf Hf O O Hf Hf O O Hf Hf O Hf O O Hf O O O O O O O O Hf O Hf O Hf O O O O O O Hf O O O Hf Hf Hf Al O Tm O O O Al Al O O Tm Al O O O Tm O Tm O O", "tags": "00111000011111000101011110011001010101110110101111110011011000000000001111222222211212111121222212111111212122222222212111122221112212121111211111111111111111111111", "positions_angstrom": [[10.264, 2.8, 5.514], [2.263, 7.018, 7.059], [4.504, 5.381, 13.038], [7.559, 2.286, 13.982], [4.15, 8.327, 10.516], [3.798, 2.827, 8.304], [10.419, 5.594, 7.554], [8.931, 3.667, 6.023], [3.517, 6.931, 6.056], [4.211, 5.881, 14.598], [6.012, 2.32, 9.462], [4.948, 3.574, 9.472], [8.678, 5.989, 10.246], [4.522, 0.418, 10.517], [2.628, 7.058, 8.639], [5.298, 7.05, 7.88], [6.586, 6.3, 8.472], [8.608, 3.444, 13.533], [7.691, 7.498, 8.537], [8.364, 9.397, 12.705], [1.378, 5.684, 6.876], [1.43, 9.849, 12.663], [4.357, 9.63, 11.514], [9.073, 3.101, 10.107], [0.767, 10.409, 11.213], [4.754, 1.205, 6.362], [3.985, 2.627, 6.699], [7.229, 1.277, 12.77], [0.49, 1.849, 15.652], [5.816, 10.239, 8.333], [1.142, 0.468, 6.145], [5.721, 9.546, 12.366], [9.658, 3.0, 8.585], [0.832, 8.414, 13.149], [2.437, 2.69, 6.151], [0.721, 4.997, 19.748], [10.167, 6.987, 8.331], [7.19, 10.286, 12.142], [4.099, 3.71, 10.846], [9.25, 2.945, 17.187], [7.506, 3.908, 5.237], [1.46, 8.098, 10.499], [5.899, 0.686, 9.69], [3.308, 9.922, 7.455], [0.03, 4.816, 11.687], [5.055, 7.336, 6.292], [0.578, 9.365, 10.016], [9.038, 7.383, 9.411], [5.728, 5.112, 9.5], [4.015, 4.548, 15.519], [9.54, 8.768, 10.001], [3.505, 4.794, 11.908], [1.452, 8.335, 6.551], [1.031, 9.946, 8.551], [2.879, 7.401, 10.184], [3.047, 9.713, 12.421], [5.306, 8.948, 6.069], [2.9, 6.071, 11.07], [7.172, 0.114, 10.503], [5.923, 6.235, 5.427], [10.247, 4.506, 8.737], [1.723, 9.815, 7.129], [6.281, 4.722, 5.998], [6.855, 5.044, 7.488], [4.933, 3.802, 6.07], [8.547, 2.899, 7.406], [9.44, 5.187, 6.333], [0.447, 2.175, 8.0], [0.943, 2.064, 6.43], [4.836, 10.209, 7.027], [9.534, 1.621, 16.247], [9.525, 4.635, 10.556], [9.384, 6.53, 13.85], [0.478, 9.066, 17.997], [0.443, 6.215, 23.279], [0.438, 8.657, 23.34], [9.193, 2.269, 22.918], [2.189, 6.264, 21.32], [3.939, 6.214, 23.277], [2.19, 1.017, 21.336], [2.189, 7.51, 22.909], [3.806, 3.838, 17.743], [0.32, 4.545, 14.643], [9.189, 8.989, 21.527], [5.681, 10.36, 17.757], [5.692, 2.269, 22.918], [5.413, 7.829, 17.547], [5.698, 1.225, 19.228], [9.109, 8.447, 18.087], [2.25, 6.46, 19.218], [5.687, 6.268, 21.319], [4.036, 2.416, 19.262], [0.442, 4.852, 21.802], [2.19, 3.735, 21.521], [7.441, 8.657, 23.342], [0.44, 3.414, 23.336], [7.508, -0.036, 19.608], [9.19, 7.513, 22.91], [7.334, 2.442, 18.825], [3.914, 7.666, 19.478], [7.166, 7.822, 19.636], [7.685, 8.32, 15.823], [3.917, -0.085, 19.676], [8.975, 6.775, 19.272], [3.94, 10.104, 21.818], [9.497, 5.33, 17.918], [9.193, 6.265, 21.323], [0.524, 3.986, 18.066], [7.441, 10.105, 21.82], [5.692, 3.74, 21.523], [7.442, 0.972, 23.295], [2.191, 2.267, 22.918], [0.44, 10.104, 21.819], [9.194, 3.735, 21.519], [7.444, 4.851, 21.8], [0.444, 0.97, 23.295], [3.938, 8.655, 23.338], [9.098, 1.28, 19.246], [3.942, 0.969, 23.294], [4.361, 2.168, 16.594], [3.909, 5.104, 19.598], [7.342, 6.495, 17.66], [0.329, 10.388, 19.656], [5.691, 8.993, 21.531], [7.444, 3.414, 23.333], [5.691, 1.021, 21.336], [5.69, 7.511, 22.909], [3.41, 9.423, 15.883], [7.158, 8.882, 17.829], [9.495, 0.414, 17.368], [3.94, 4.851, 21.801], [2.189, 8.99, 21.527], [7.49, 5.136, 19.687], [9.191, 1.016, 21.337], [0.49, 7.561, 19.368], [7.438, 6.217, 23.273], [2.121, -0.043, 17.839], [2.155, 1.345, 19.275], [0.279, 2.427, 19.401], [2.051, 2.603, 17.644], [3.94, 3.412, 23.334], [7.667, 4.346, 17.724], [3.932, 9.133, 18.0], [5.67, 6.415, 19.145], [2.252, 8.118, 15.742], [2.228, 4.291, 12.702], [1.114, 2.745, 13.699], [2.172, 5.141, 17.621], [0.563, 8.712, 15.888], [1.147, 0.507, 13.705], [6.971, 6.685, 15.908], [9.084, 4.887, 14.472], [6.17, 2.861, 14.495], [2.772, 6.756, 14.663], [2.531, 0.922, 15.853], [4.547, 2.914, 15.013], [5.657, 4.676, 17.77], [5.487, 6.695, 15.036], [3.114, 2.253, 14.268], [0.967, 6.119, 13.272], [2.267, 7.825, 17.542], [9.339, 8.571, 14.388], [8.35, 1.403, 15.164], [7.817, 5.081, 15.682]]}, "notes_on_the_results": {"known_limit": "Where our DFT code holds a lanthanide's 4f shell in the core, it uses pslibrary's PAW files with an added f projector. That projector was set by agreement with VASP, so a repeat in VASP isn't wholly independent. "}, "run_times": ["melt and quench of 2 cells with the learned potential PET-MAD, 64 runs (164 atoms): 3,037 to 5,929 s each on 4 vCPUs (AMD EPYC, Intel Xeon).", "r²SCAN relaxation in our DFT code, 127 runs (164 atoms): 94 to 840 s each on 16 vCPUs (AMD EPYC, Intel Xeon).", "HSE06 single point in our DFT code, 4 runs (164 atoms): 530 to 1,198 s each on 16 vCPUs (AMD EPYC, Intel Xeon)."]}